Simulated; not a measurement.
{"formula": "Rb6NbI12", "space_group": "R-3", "property": "electric field gradients and quadrupole couplings", "method": {"name": "r²SCAN+rVV10", "program": "dft", "known_error": "In our tests on 74 crystals, none a known magnet or with a U, 83 quadrupole couplings lay typically 10% from the measured ones, but small ones can be far off, and in four salts with nearly degenerate d orbitals Fe's Mössbauer splittings were mostly 1.6 to 3 times too large."}, "notes": ["The gradients are for atoms at rest. Vzz is the tensor's principal value of largest size. A coupling is the size of eQVzz/h, for the isotope's tabulated quadrupole moment Q (Stone, IAEA, INDC(NDS)-0833, 2021). A site's number counts its element's sites in the structure's order.", "Spin–orbit coupling is left out, which can move the gradients at and beside I. In our tests it moved some heavy elements' by next to nothing, and Bi's in Bi₂Se₃ by over half.", "The gradients are those of the magnetic state, whose order, uneven filling of the orbitals or slight distortion can give a site a gradient or an asymmetry that the structure's symmetry forbids. Where it makes a site's atoms differ, the largest is given. An NQR line leaves out the hyperfine field of that order, which would split it.", "The remaining notes are on the crystal's structure and ground state.", "Without a U, r²SCAN+rVV10 can turn an insulating oxide or halide with moments into a metal.", "r²SCAN+rVV10 can give a metal moments that are too large, or that the real one lacks, and can choose the wrong order."], "caution": "Some of these results are doubtful; see the notes after them.", "structure": {"cell": {"a": 13.819, "c": 18.662}, "sites": [["Rb", "18f", 0.0669, 0.2799, 0.6086], ["Nb", "3a", 0, 0, 0], ["I", "18f", 0.0679, 0.287, 0.4182], ["I", "18f", 0.0849, 0.8976, 0.9122]], "relaxed_in": "r²SCAN+rVV10", "starting_structure": "a calculated one from the Alexandria database"}, "values": {"sites": {"Rb": {"Vzz_1e21_V_per_m2": 3.16, "asymmetry": 0.88, "isotope": "87Rb", "quadrupole_coupling_size_MHz": 10.2, "highest_NQR_line_MHz": 5.72}, "Nb": {"Vzz_1e21_V_per_m2": -0.22, "asymmetry": 0.0, "isotope": "93Nb", "quadrupole_coupling_size_MHz": 1.71, "highest_NQR_line_MHz": 0.285}, "I1": {"Vzz_1e21_V_per_m2": 15.5, "asymmetry": 0.3, "Vzz_axis": "towards a neighbouring I", "isotope": "127I", "quadrupole_coupling_size_MHz": 258, "highest_NQR_line_MHz": 76.0}, "I2": {"Vzz_1e21_V_per_m2": 29.8, "asymmetry": 0.15, "Vzz_axis": "towards a neighbouring Nb", "isotope": "127I", "quadrupole_coupling_size_MHz": 497, "highest_NQR_line_MHz": 148}}}, "ground_state": {"method": "r²SCAN+rVV10", "program": "dft", "energy_above_hull_meV_per_atom": 142, "magnetic_order": "ferromagnetic"}, "notes_on_the_results": {"notes": ["By Löwdin's projections, I1's p orbital along the axis of Vzz holds 1.79 electrons, and the two across it 1.92 each on average; I2's p orbital along the axis of Vzz holds 1.62 electrons, and the two across it 1.82 each on average. These counts move charge from anions to cations, so they compare only between sites with like neighbours, and to about 0.03 electron. So small an imbalance says little about the gradient.", "At Rb and Nb, a coarser mesh of k-points may change the gradient by up to a quarter, or by 0.04 × 10²¹ V/m² where it is small.", "Where the asymmetry is near 1, Vzz's sign and axis say little.", "The remaining notes are on the crystal's structure and ground state.", "The ground state's Fermi level lies less than 0.1 eV below a gap of about 0.6 eV, with 1 hole between them for every 19 atoms."]}, "run_times": {"this_property": ["r²SCAN+rVV10 single point with electric field gradients, 2 runs (19 atoms, spin-polarised): 2.5 min (108 k-points) and 3.3 min (200 k-points) on 16 vCPUs (AMD EPYC).", "r²SCAN+rVV10 single point (19 atoms, 108 k-points, spin-polarised): 2.0 min on 16 vCPUs (Intel Xeon).", "Together these used 2.1 vCPU-hours."]}}